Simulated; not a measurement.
{"formula": "Li2ReF6", "space_group": "P4_2/mnm", "property": "magnetic ground state among collinear orders", "method": {"name": "r²SCAN", "program": "dft", "known_error": "On insulators without a U in our tests, it told rightly whether a magnet has a net moment or is an antiferromagnet in 124 of 135, missed measured ordered moments by 0.4 μB on average, and gave an order to 9 of 22 that really have none. Its competing phases and elements may have used any of our builds. Put on one zero, their energies agreed within 0.13 meV per atom in nine of ten, but about one magnetic run in fifty ended in another state."}, "notes": ["The moments are spins alone, and a site's is that within a sphere whose radius is about 0.4 of its atom's shortest bond. That holds only a third to three quarters of a 4d or 5d ion's spin.", "A label such as F1 counts that element's sites, in the structure's order.", "The values with spin–orbit coupling rest on a further run, with no atom moved and the spins started along c. All the others leave it out.", "With spin–orbit coupling a gap in r²SCAN is usually too narrow, so it needn't be nearer the real one than the gap without.", "The magnetic orders were compared without spin–orbit coupling, which is strong on Re, and can change which is lowest."], "caution": "Some of these results are doubtful; see the notes after them.", "values": {"magnetic_order": "antiferromagnetic", "kind_of_order_is_decided_in_this_method": true, "net_moment_μB_per_formula_unit": 0.0, "site_moments_μB": {"Re": [1.49, -1.49], "F1": [0.07, -0.07], "F2": [0.07, -0.07]}, "with_spin_orbit": {"sizes_of_spin_moments_μB": {"Re": 1.46}}, "without_it_on_the_same_k_points": {"sizes_of_spin_moments_μB": {"Re": 1.49}}, "list_of_orders": [{"order": "the ground state's order (spins opposed in none of the Re–Re pairs at 4.66 Å and all at 5.63 Å)", "energy_meV_per_magnetic_atom": -0.6}, {"order": "spins opposed in half of the Re–Re pairs at 4.66 Å and half at 5.63 Å", "energy_meV_per_magnetic_atom": -0.5}, {"order": "spins opposed in all of the Re–Re pairs at 4.66 Å and half at 5.63 Å", "energy_meV_per_magnetic_atom": -0.5}, {"order": "spins opposed in none of the Re–Re pairs at 4.66 Å and half at 5.63 Å", "energy_meV_per_magnetic_atom": -0.3}, {"order": "parallel spins", "energy_meV_per_magnetic_atom": 0}]}, "structure": {"cell": {"a": 4.661, "c": 9.137}, "sites": [["Li", "4e", 0, 0, 0.3376], ["Re", "2a", 0, 0, 0], ["F", "4f", 0.2979, 0.2979, 0], ["F", "8j", 0.3048, 0.3048, 0.3378]], "relaxed_in": "r²SCAN", "starting_structure": "a calculated one from the Open Quantum Materials Database"}, "ground_state": {"method": "r²SCAN", "program": "dft", "energy_above_hull_meV_per_atom": 0}, "notes_on_the_results": {"notes": ["By their coarse meshes of k-points, the list's energies can be several meV off.", "The lowest orders that were compared lie within 1 meV per magnetic atom of each other, so in this method the crystal would order only below about 10 K, if at all, unless other pairs of spins couple more strongly.", "Spins are parallel out to 4.66 Å, and opposed in all of the Re–Re pairs at 5.63 Å and in none at 6.59 Å. The spins form alternating (001) layers, 4.6 Å apart.", "This is the lowest state found from six collinear starts. The list's distances and energies, per Re, are from rougher runs with fewer k-points, on the structure relaxed from parallel spins. With the full k-points, and relaxed only where that promised a gain, this state lies 0.6 meV per Re below parallel spins. Relaxing this order promised next to no gain, so its structure is the one to which the parallel start relaxed. The list leaves out the state without moments, which lies at +2011.", "Without a U, the gap in r²SCAN of a compound with moments on an open d shell can be several times too narrow."]}}